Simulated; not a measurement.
{"material": "amorphous Al₆₀La₃₃Mg₇ oxynitride with 21% N", "nominal_atomic_percent": {"Al": 25.8, "La": 14.19, "Mg": 3.01, "N": 11.97, "O": 45.03}, "how_its_cells_were_made": "The learned potential PET-MAD-S 1.6 cooled 6 melts of about 100 atoms (starting temperature 3500 to 4000 K) at 77 to 88 K/ps, with its pressure corrected to DFT's, to 45% of their starting temperature, and then to 300 K in a few ps. VASP, in r²SCAN+rVV10 without spin, then relaxed each glass's atoms and volume at 0 K. Springs kept the hot anions from pairing. So fast a quench leaves more disorder than a real glass has, and the composition may really crystallise or unmix.", "cell": "Number 6 of 6. One cell's values scatter about the glass's.", "atoms_in_the_cell": {"Al": 26, "La": 14, "Mg": 3, "N": 12, "O": 45}, "structure": {"method": "A learned potential's quench, last relaxed in r²SCAN+rVV10 by our DFT code.", "cubic_cell_side_angstrom": 11.021, "positions_angstrom": {"Al": [[7.88, 0.65, 7.08], [8.16, 11.01, 0.42], [3.26, 0.34, 10.25], [0.88, 5.88, 0.75], [8.59, 5.14, 0.13], [7.04, 7.3, 9.61], [8.99, 7.11, 7.74], [1.95, 6.43, 2.91], [9.13, 2.22, 1.43], [5.84, 5.18, 7.46], [7.02, 3.94, 2.63], [0.05, 0.15, 2.61], [4.58, 1.76, 2.01], [0.55, 4.95, 8.82], [5.88, 10.2, 9.25], [2.98, 0.18, 3.47], [0.07, 0.3, 10.56], [3.07, 5.89, 6.74], [2.04, 9.2, 1.31], [9.44, 2.51, 9.41], [6.62, 2.98, 5.21], [1.49, 2.21, 8.34], [3.98, 4.38, 9.24], [10.52, 10.0, 7.52], [1.76, 0.09, 5.8], [4.5, 5.0, 4.45]], "La": [[4.97, 6.45, 1.25], [10.38, 8.29, 10.53], [1.79, 3.04, 4.59], [10.04, 5.14, 3.23], [2.22, 3.1, 0.51], [3.35, 8.37, 8.97], [6.98, 10.5, 3.69], [6.24, 2.68, 10.56], [10.35, 8.6, 4.64], [3.96, 8.45, 4.74], [7.13, 6.7, 4.92], [4.52, 1.21, 7.0], [9.54, 1.56, 4.69], [9.22, 4.2, 7.03]], "Mg": [[7.78, 7.87, 1.58], [5.05, 10.04, 1.11], [0.94, 7.54, 7.29]], "N": [[1.14, 0.36, 4.09], [1.24, 4.8, 2.27], [4.12, 1.57, 0.25], [0.59, 10.36, 1.04], [7.2, 6.37, 0.17], [7.08, 1.24, 5.52], [8.49, 3.94, 1.54], [1.79, 7.38, 1.27], [2.04, 1.63, 6.71], [9.49, 1.31, 10.83], [10.98, 3.18, 8.65], [4.14, 10.75, 8.76]], "O": [[9.4, 10.91, 6.5], [4.15, 5.81, 8.23], [10.53, 1.9, 2.45], [8.5, 8.13, 9.12], [10.12, 6.04, 0.61], [1.21, 8.09, 9.16], [6.52, 10.98, 10.73], [4.96, 3.27, 4.72], [3.3, 9.76, 0.14], [8.45, 3.93, 9.83], [6.93, 4.27, 6.38], [3.68, 6.35, 3.38], [10.57, 3.63, 5.07], [5.02, 6.0, 5.89], [9.05, 6.37, 6.04], [4.25, 4.57, 10.95], [1.0, 9.78, 6.61], [1.41, 5.08, 10.34], [5.77, 3.01, 1.88], [8.46, 2.0, 8.03], [6.21, 8.81, 5.02], [10.12, 8.33, 7.09], [2.82, 3.15, 8.98], [4.92, 0.21, 2.76], [5.7, 8.46, 9.69], [2.88, 7.67, 6.63], [2.91, 4.83, 5.33], [10.53, 10.38, 9.2], [7.85, 1.02, 1.87], [7.9, 3.48, 4.09], [5.47, 3.68, 8.52], [3.51, 10.81, 5.22], [8.65, 9.39, 0.76], [0.83, 7.04, 4.13], [6.03, 5.34, 3.21], [7.08, 6.36, 8.03], [9.59, 10.5, 3.49], [1.48, 5.61, 7.48], [5.93, 8.54, 2.03], [2.9, 9.53, 2.83], [1.58, 1.06, 9.91], [6.69, 10.76, 7.87], [8.75, 7.32, 3.27], [10.08, 5.93, 8.55], [3.0, 1.91, 2.79]]}}, "density": {"method": "The volume that VASP's r²SCAN+rVV10 gave after the learned potential's quench.", "known_error": "It was 4% from the measured density (root mean square) in 45 oxide glasses and dense films.", "g_per_cm3": 4.47}, "thermal_conductivity": {"method": "Calculated by the harmonic theory of Allen and Feldman, in r²SCAN+rVV10 without spin, by our plane-wave PAW DFT code. That relaxed the cell's atoms again at its volume, to 0.003 eV/Å, and found its force constants by perturbation theory, at 500 eV and Γ. They were interpolated to 4×4×4 wavevectors, with the long-ranged forces of the Born charges. A mode's diffusivity sums its couplings to the others by the heat flux, and we gave that sum's delta function a Gaussian's standard deviation of 1.2 meV, which is four spacings of the lower half of the modes. The modes have Bose–Einstein statistics, and the structure is frozen at every temperature. Anharmonicity, the long free paths of sound waves, any electrons' heat and a film's interfaces are left out.", "known_error": "It usually reads low, and it failed its check on films. For about 55 bulk oxide glasses at room temperature, it gave a median 0.8 of the measured value, and 0.65 to 1.1 for eight in ten. About a quarter of those were measured as diffusivities, which we multiplied by our own heat capacities. For 19 oxide and nitride films the median was 0.8 too, but that range was 0.5 to 1.6, and it predicted the changes between one laboratory's films no better than assuming none. In–Zn and In–Ga–Zn oxides read 0.45 to 0.75, and no oxide of Hf or Zr could be checked. Other temperatures are nearly unchecked, and the cold values can be much lower still, as Si₃N₄'s was at 100 K.", "at_300_k_w_per_m_k": 0.956, "along_x_y_and_z_at_300_k_w_per_m_k": [0.98, 0.977, 0.909], "by_temperature_w_per_m_k": {"100 K": 0.427, "150 K": 0.626, "200 K": 0.774, "250 K": 0.88, "300 K": 0.956, "400 K": 1.05, "500 K": 1.1, "600 K": 1.13}}, "dielectric_response": {"method": "Perturbation theory in r²SCAN+rVV10 by our DFT code, on a shifted 2×2×2 mesh, with the ions' part from the harmonic modes at Γ. One soft mode can dominate that part in a cell.", "known_error": "These weren't themselves checked against measurements. In 356 oxide cells both constants were a median 2% above those of a method in VASP, whose static constant erred by about 25% against measured oxides. That one was 1.6 to 1.8 times too high for five of nine films with much La or Zr, and only 0.4 to 0.6 of the four highest measured constants, those of Nb₂O₅, SrTa₂O₆, LaLuO₃ and a bismuth borate.", "electronic_dielectric_constant": 3.78, "static_dielectric_constant": 19.5, "mean_born_charges_e": {"Al": 2.59, "La": 4.02, "Mg": 2.05, "N": -2.53, "O": -2.21}}, "run_times": ["r²SCAN+rVV10 relaxation, perturbation theory with a field and Allen–Feldman sums in our DFT code (100 atoms): 394 s on 16 vCPUs (AMD EPYC)."]}